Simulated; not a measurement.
{"material": "amorphous B₀.₆Sc₀.₄O₁.₅ on 4H-SiC", "family": "amorphous insulators on GaN and silicon carbide", "design": {"channel": "4H-SiC", "host": "B", "guest": "Sc", "share": 0.4, "nitrogen": 0}, "what": "one cell of amorphous B₀.₆Sc₀.₄O₁.₅", "formula": "Sc19B29O72", "method": "Quenched from the melt with the learned potential PET-MAD, which also gave the vibrations, and relaxed with its cell in r²SCAN (our DFT code). The gap with vibrations is from one snapshot, so its difference from the gap at rest is noisy. A gap is at Γ. It passes over one filled level for every 20 anions, and up to as many empty ones that are spread over fewer than ten atoms. The optical permittivity is from r²SCAN in VASP.", "check_against_measurements": {"summary": "Barriers for holes were compared with 18 photoemission values from three groups, mostly of simple oxides on GaN. A change of insulator within one group's values was 0.63 eV off, against 1.03 eV for predicting no change, but among the metal oxides alone it was hardly better than predicting no change. Barriers for electrons failed the same check (1.6 eV off, no better than no change), and oxynitrides, the interface's own dipole and the other properties are unchecked.", "properties": {"barrier for holes": {"bar": "missed, with an error in a change of 0.63 eV, where 0.5 was allowed and predicting no change gives 1.03", "least_change_taken_as_resolved": "0.65 eV"}}, "failed": {"barrier for electrons": "an error in a change of 1.63 eV, against a bar of 0.50 and 1.60 for predicting no change"}}, "known_limit": "Against 12 measured cases on GaN and SiC, ten of this method's conduction edges were within about 0.8 eV, as often high as low. MgO's was about 3 eV too low, and that of an oxide of Al and Ti 1.5 eV too high. So a change in the barrier for electrons between insulators was no better than predicting none.", "caveats": ["By our own rule, a cell is partly crystallised if its cations' strongest Bragg peak is over half a perfect crystal's. Glassy ones have 0.15 to 0.4 of it, and some lie between.", "The hybrid's gaps of these glasses can miss those of real films by about 2 eV either way. Silica's is 9.9 eV against a measured 8.9 (Afanas'ev and Stesmans, 2000), and MgO's barriers on GaN are 2.3 eV for holes and 0.1 for electrons, against a measured 1.2 and 2.8 (Supardan and colleagues, 2019)."], "quench_ps": 14.7, "partly_crystallised": false, "density_g_cm3": 2.365, "optical_permittivity_zz": 2.735, "gap_ev": {"r2scan": 4.816, "hse06": 6.326, "dielectric_dependent_pbe0": 8.059, "dielectric_dependent_pbe0_with_vibrations": 7.461}, "cations": {"B": {"anions_around": 2.931, "median_bond_angstrom": 1.367}, "Sc": {"anions_around": 6.158, "median_bond_angstrom": 2.126}}, "largest_force_left_ev_angstrom": 0.045, "structure_from_learned_potential": {"lattice_angstrom": [[11.767, 0.0, 0.0], [0.0, 11.767, 0.0], [0.0, 0.0, 11.767]], "sites_fractional": [["O", 0.356, 0.3454, 0.5758], ["B", 0.286, 0.6669, 0.3392], ["O", 0.244, 0.8919, 0.0736], ["O", 0.3351, 0.3471, 0.063], ["B", 0.9936, 0.8586, 0.4821], ["O", 0.8547, 0.1503, 0.2522], ["B", 0.7363, 0.762, 0.1029], ["Sc", 0.3263, 0.5149, 0.1261], ["O", 0.5652, 0.3233, 0.2545], ["B", 0.1064, 0.5541, 0.3761], ["O", 0.6961, 0.3045, 0.8387], ["O", 0.4037, 0.694, 0.6057], ["O", 0.5259, 0.29, 0.4809], ["Sc", 0.9499, 0.0143, 0.307], ["O", 0.9043, 0.8395, 0.552], ["O", 0.8127, 0.4144, 0.3264], ["O", 0.0486, 0.0864, 0.159], ["O", 0.9976, 0.6443, 0.165], ["B", 0.5162, 0.042, 0.0833], ["B", 0.8937, 0.1208, 0.906], ["O", 0.8045, 0.1241, 0.9801], ["O", 0.2894, 0.6742, 0.2233], ["O", 0.6768, 0.8695, 0.8857], ["O", 0.5884, 0.0587, 0.5834], ["O", 0.0513, 0.9431, 0.7124], ["B", 0.0765, 0.5916, 0.1146], ["Sc", 0.3488, 0.3679, 0.8979], ["O", 0.7281, 0.4335, 0.5337], ["B", 0.4584, 0.3722, 0.5288], ["B", 0.3884, 0.7504, 0.5101], ["O", 0.4923, 0.1553, 0.088], ["B", 0.8587, 0.6405, 0.7398], ["O", 0.7287, 0.6846, 0.0226], ["B", 0.5873, 0.3388, 0.8151], ["Sc", 0.5572, 0.128, 0.433], ["O", 0.6523, 0.7705, 0.4202], ["O", 0.1811, 0.0169, 0.9128], ["B", 0.6861, 0.6677, 0.3823], ["O", 0.7042, 0.2697, 0.1141], ["Sc", 0.9156, 0.1975, 0.1001], ["O", 0.7927, 0.0604, 0.6063], ["O", 0.3112, 0.4008, 0.275], ["O", 0.2012, 0.2766, 0.3918], ["Sc", 0.6412, 0.2009, 0.9723], ["O", 0.77, 0.9826, 0.312], ["Sc", 0.4021, 0.2696, 0.1977], ["O", 0.5025, 0.2895, 0.8798], ["B", 0.6812, 0.0027, 0.6109], ["O", 0.5182, 0.6398, 0.8528], ["B", 0.3, 0.4066, 0.6573], ["B", 0.2156, 0.3743, 0.3353], ["O", 0.4118, 0.7213, 0.0057], ["O", 0.9882, 0.3194, 0.5186], ["O", 0.4808, 0.5465, 0.1859], ["O", 0.3502, 0.4673, 0.7394], ["B", 0.1393, 0.0908, 0.2324], ["B", 0.1031, 0.9726, 0.6124], ["O", 0.8767, 0.6064, 0.6296], ["O", 0.62, 0.5892, 0.3231], ["O", 0.1824, 0.3899, 0.6587], ["O", 0.9337, 0.3608, 0.1576], ["O", 0.2536, 0.1032, 0.2057], ["B", 0.7563, 0.1047, 0.3074], ["Sc", 0.0974, 0.183, 0.4788], ["O", 0.1234, 0.4494, 0.3314], ["O", 0.3889, 0.8679, 0.5047], ["O", 0.5318, 0.7414, 0.2208], ["Sc", 0.6857, 0.7005, 0.8587], ["Sc", 0.7393, 0.4594, 0.7081], ["O", 0.1502, 0.0792, 0.6114], ["B", 0.3324, 0.0661, 0.2897], ["B", 0.8718, 0.3856, 0.2417], ["B", 0.6565, 0.9185, 0.9838], ["O", 0.904, 0.057, 0.8114], ["O", 0.7749, 0.7513, 0.2139], ["O", 0.7909, 0.6335, 0.4219], ["O", 0.1898, 0.6316, 0.3961], ["O", 0.9791, 0.8447, 0.3641], ["O", 0.3275, 0.9574, 0.3328], ["O", 0.4968, 0.4811, 0.5171], ["B", 0.212, 0.9558, 0.9948], ["Sc", 0.7488, 0.7393, 0.5757], ["O", 0.5946, 0.0217, 0.9921], ["B", 0.438, 0.6316, 0.9377], ["Sc", 0.4897, 0.576, 0.6833], ["O", 0.0949, 0.905, 0.5168], ["O", 0.9903, 0.1786, 0.9387], ["O", 0.1107, 0.073, 0.3438], ["Sc", 0.0835, 0.1016, 0.7996], ["O", 0.6547, 0.6346, 0.674], ["O", 0.2097, 0.2643, 0.8194], ["O", 0.4832, 0.9545, 0.149], ["O", 0.6937, 0.876, 0.0889], ["O", 0.0429, 0.2581, 0.7075], ["O", 0.9969, 0.5816, 0.4034], ["O", 0.7009, 0.8938, 0.6447], ["O", 0.3828, 0.5299, 0.9575], ["B", 0.4146, 0.9258, 0.4087], ["B", 0.6392, 0.2476, 0.2065], ["B", 0.9712, 0.3223, 0.6331], ["Sc", 0.6321, 0.8791, 0.2725], ["O", 0.8159, 0.5707, 0.822], ["O", 0.9351, 0.0905, 0.4675], ["O", 0.1556, 0.5396, 0.0666], ["O", 0.4077, 0.1445, 0.3251], ["O", 0.8936, 0.3908, 0.6753], ["O", 0.3769, 0.6995, 0.4024], ["O", 0.5731, 0.4215, 0.7363], ["B", 0.5383, 0.6264, 0.2391], ["B", 0.8259, 0.1034, 0.5027], ["O", 0.8433, 0.7562, 0.7594], ["O", 0.5227, 0.9596, 0.3834], ["B", 0.1491, 0.3091, 0.734], ["Sc", 0.8739, 0.9195, 0.7089], ["Sc", 0.3831, 0.8039, 0.1414], ["Sc", 0.6223, 0.4223, 0.4061], ["Sc", 0.9112, 0.6986, 0.3042], ["Sc", 0.8852, 0.4787, 0.5014], ["O", 0.6474, 0.1411, 0.2628], ["O", 0.7442, 0.1476, 0.4309]]}, "structure_after_r2scan": {"lattice_angstrom": [[11.863, -0.276, -0.374], [-0.276, 11.746, 0.008], [-0.374, 0.008, 11.708]], "sites_fractional": [["O", 0.3766, 0.3141, 0.5652], ["B", 0.2851, 0.6738, 0.3237], ["O", 0.2415, 0.8841, 0.078], ["O", 0.3362, 0.3416, 0.0525], ["B", 0.9902, 0.864, 0.4957], ["O", 0.8573, 0.1575, 0.2573], ["B", 0.7337, 0.7629, 0.1033], ["Sc", 0.3158, 0.5059, 0.1159], ["O", 0.5624, 0.3228, 0.2482], ["B", 0.1098, 0.5624, 0.3726], ["O", 0.6952, 0.3025, 0.8346], ["O", 0.3924, 0.6779, 0.5925], ["O", 0.5475, 0.2874, 0.479], ["Sc", 0.9492, 0.0195, 0.3155], ["O", 0.9025, 0.8424, 0.5622], ["O", 0.8065, 0.4167, 0.3283], ["O", 0.0436, 0.092, 0.1729], ["O", 0.0039, 0.6434, 0.17], ["B", 0.5152, 0.0398, 0.0802], ["B", 0.8919, 0.126, 0.9178], ["O", 0.8046, 0.1345, 0.9872], ["O", 0.2889, 0.6686, 0.2075], ["O", 0.6628, 0.8694, 0.8852], ["O", 0.5986, 0.0612, 0.584], ["O", 0.0484, 0.9558, 0.7278], ["B", 0.072, 0.584, 0.1194], ["Sc", 0.3528, 0.3649, 0.8888], ["O", 0.7283, 0.4448, 0.5308], ["B", 0.4724, 0.359, 0.5206], ["B", 0.3905, 0.7465, 0.5029], ["O", 0.4883, 0.1509, 0.0832], ["B", 0.8507, 0.6446, 0.7493], ["O", 0.7221, 0.686, 0.0214], ["B", 0.5878, 0.338, 0.8101], ["Sc", 0.5692, 0.1272, 0.4303], ["O", 0.6594, 0.7689, 0.4124], ["O", 0.1806, 0.0322, 0.9361], ["B", 0.6952, 0.6697, 0.3725], ["O", 0.6979, 0.2774, 0.1137], ["Sc", 0.9219, 0.2076, 0.1107], ["O", 0.8024, 0.0608, 0.6109], ["O", 0.3024, 0.3919, 0.2599], ["O", 0.1943, 0.283, 0.3883], ["Sc", 0.64, 0.2022, 0.9706], ["O", 0.7691, 0.988, 0.312], ["Sc", 0.3985, 0.2636, 0.1903], ["O", 0.5055, 0.293, 0.8776], ["B", 0.6884, 0.0035, 0.612], ["O", 0.5092, 0.6299, 0.8441], ["B", 0.3117, 0.3679, 0.6373], ["B", 0.2132, 0.3775, 0.3276], ["O", 0.4096, 0.7233, 0.9863], ["O", 0.9846, 0.3279, 0.5234], ["O", 0.4739, 0.5421, 0.177], ["O", 0.3479, 0.4427, 0.7191], ["B", 0.1373, 0.0936, 0.249], ["B", 0.1015, 0.9843, 0.6296], ["O", 0.8703, 0.612, 0.6397], ["O", 0.6253, 0.5892, 0.3116], ["O", 0.1969, 0.3309, 0.6274], ["O", 0.9304, 0.3722, 0.1683], ["O", 0.2484, 0.1019, 0.2184], ["B", 0.7598, 0.1104, 0.3091], ["Sc", 0.1026, 0.1972, 0.4923], ["O", 0.1324, 0.4602, 0.3292], ["O", 0.4069, 0.863, 0.5098], ["O", 0.5336, 0.7379, 0.2103], ["Sc", 0.676, 0.7015, 0.8552], ["Sc", 0.7403, 0.4557, 0.7067], ["O", 0.1511, 0.0911, 0.629], ["B", 0.3326, 0.0669, 0.3009], ["B", 0.866, 0.3919, 0.247], ["B", 0.6494, 0.918, 0.9839], ["O", 0.8999, 0.0538, 0.8297], ["O", 0.7802, 0.7525, 0.214], ["O", 0.7989, 0.6387, 0.4188], ["O", 0.1868, 0.6524, 0.3791], ["O", 0.9738, 0.8491, 0.3764], ["O", 0.3291, 0.9595, 0.3457], ["O", 0.4948, 0.4725, 0.5038], ["B", 0.2108, 0.959, 0.0084], ["Sc", 0.7472, 0.7403, 0.5747], ["O", 0.5925, 0.0215, 0.9929], ["B", 0.4283, 0.6292, 0.9239], ["Sc", 0.4861, 0.567, 0.6708], ["O", 0.0923, 0.9124, 0.5362], ["O", 0.9905, 0.1879, 0.9511], ["O", 0.1132, 0.0758, 0.3601], ["Sc", 0.0776, 0.1094, 0.8204], ["O", 0.6471, 0.638, 0.6691], ["O", 0.2084, 0.2621, 0.8222], ["O", 0.4845, 0.9505, 0.1458], ["O", 0.6902, 0.8753, 0.0897], ["O", 0.0355, 0.262, 0.7148], ["O", 0.003, 0.5794, 0.4069], ["O", 0.7031, 0.8936, 0.644], ["O", 0.3644, 0.5303, 0.9441], ["B", 0.4228, 0.9235, 0.4126], ["B", 0.6368, 0.2512, 0.2043], ["B", 0.9669, 0.3266, 0.6369], ["Sc", 0.631, 0.8809, 0.2703], ["O", 0.8057, 0.5714, 0.8265], ["O", 0.9416, 0.0946, 0.477], ["O", 0.1401, 0.526, 0.0697], ["O", 0.4145, 0.1467, 0.3285], ["O", 0.893, 0.3942, 0.6779], ["O", 0.3796, 0.7084, 0.3881], ["O", 0.5733, 0.4176, 0.7271], ["B", 0.538, 0.6232, 0.2287], ["B", 0.8346, 0.1053, 0.5085], ["O", 0.8385, 0.7595, 0.7701], ["O", 0.5283, 0.9563, 0.3805], ["B", 0.1519, 0.2907, 0.725], ["Sc", 0.875, 0.9211, 0.7184], ["Sc", 0.3861, 0.7961, 0.1267], ["Sc", 0.623, 0.4256, 0.3969], ["Sc", 0.9187, 0.6991, 0.3052], ["Sc", 0.8864, 0.4875, 0.5075], ["O", 0.6504, 0.1468, 0.2629], ["O", 0.7536, 0.1493, 0.4339]]}, "run_times": ["r²SCAN and HSE06 on the channel's crystal in our DFT code (8 atoms): 8 s on 16 vCPUs (Intel Xeon).", "melt, quench and vibrations of the glass with PET-MAD, 6 runs (120 atoms): 2,357 to 3,299 s each on 4 vCPUs (AMD EPYC).", "r²SCAN relaxation of the glass in our DFT code, 6 runs (120 atoms): 150 to 556 s each on 16 vCPUs (AMD EPYC).", "levels of the glass in our DFT code, once with HSE06 and twice with dielectric-dependent PBE0, 6 runs (120 atoms): 279 to 596 s each on 16 vCPUs (AMD EPYC, Intel Xeon).", "melt and quench of the insulator on the channel with PET-MAD, 10 runs (290 atoms): 1,171 to 2,320 s each on 16 vCPUs (AMD EPYC, Intel Xeon).", "r²SCAN relaxation of the stack in our DFT code, 10 runs (386 atoms): 237 to 563 s each on 16 vCPUs (AMD EPYC, Intel Xeon)."]}